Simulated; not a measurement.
{"formula": "Mn5GeB2", "space_group": "I4/mcm", "property": "surface energy and work function", "of": {"face": "(1 1 0)", "terminations": ["2 Mn, with Mn2Ge2 at 0.63 Å beneath it as cut", "B, with Mn4B2 at 0.94 Å beneath it as cut"]}, "method": {"name": "r²SCAN on a slab", "program": "dft", "known_error": "In our r²SCAN tests on four faces of Fe and Ni, work functions were 0.25 to 1.0 eV too low, and Fe's mean surface energy matched measurement; other magnets' are untested."}, "notes": ["The slab was started in the crystal's magnetic order, and no other was tried at the face.", "The surface stress is rough: in our test on one face of a metal, it went from 0.8 to 1.9 N/m with the mesh and the thickness.", "The moments are sizes, for each element's outermost atoms, however deep those lie. Each is within a sphere whose radius is about 0.4 of its atom's shortest bond, so a change in that bond at the face changes the value by that alone.", "The cut breaks 32.6 Mn–Mn (2.53 to 2.96 Å), 23.3 Mn–B (2.18 to 2.26 Å) and 9.3 Mn–Ge (2.45 Å) bonds per nm², for the two new faces together.", "The slab's two sides differ, so its energy and stress are their means, and any pair of numbers is in the order of the terminations.", "The slab is bare and stoichiometric. A learned potential (PET-OMat) chose its cut and starting positions, from which r²SCAN relaxed it, with its middle held. A reconstruction may have been missed, and no other thickness was tried.", "The remaining notes are on the crystal's structure and ground state.", "r²SCAN can give a metal moments that are too large, or that the real one lacks, and can choose the wrong order."], "structure": {"cell": {"a": 5.645, "c": 10.761}, "sites": [["Mn", "4c", 0, 0, 0], ["Mn", "16l", 0.1706, 0.6706, 0.1314], ["Ge", "4a", 0, 0, 0.25], ["B", "8h", 0.3818, 0.8818, 0]], "relaxed_in": "r²SCAN", "starting_structure": "a calculated one from the Alexandria database", "slab": {"atoms": 48, "thickness_A": 12.0, "surface_cell": {"a": 6.7, "b": 6.7, "gamma": 106.9}}}, "values": {"mean_surface_energy_J_per_m2": 2.0, "work_function_eV": [4.35, 4.69], "mean_tensile_surface_stress_averaged_over_directions_N_per_m": 0.5, "outer_atoms_move_out_from_slab_middle_A": [{"Mn": -0.03}, {"B": -0.18}], "moment_within_spheres_of_topmost_atoms_μB": [{"Mn": 3.36}, {"Mn": 2.91}], "their_moment_within_spheres_in_the_crystal_μB": [{"Mn": 2.65}, {"Mn": 2.65}]}, "ground_state": {"method": "r²SCAN", "program": "dft", "energy_above_hull_meV_per_atom": 53, "magnetic_order": "ferromagnetic"}, "notes_on_the_results": {"notes": ["Another cut of this face gives 2.14 J/m², as the mean of its two sides."]}, "run_times": {"this_property": ["The learned potential PET-OMat, first guess at the structure, which DFT may not use (16 atoms): 9 s on 4 vCPUs (AMD EPYC).", "The learned potential PET-OMat, screening and relaxations of candidate slabs, 3 runs (at most 96 atoms): from 56 s (1 face) to 2.1 min (13 faces) on 16 vCPUs (Intel Xeon), summing to 4.1 min.", "r²SCAN relaxation in a fixed cell, 7 runs (spin-polarised, cell with vacuum): from 47 s (32 atoms, 49 k-points, 5 steps) to 20 min (96 atoms, 21 k-points, 7 steps) on 16 vCPUs, summing to 50 min.", "r²SCAN single point, 9 runs (spin-polarised): from 48 s (32 atoms, 100 k-points, cell with vacuum) to 8.1 min (96 atoms, 45 k-points, cell with vacuum) on 16 vCPUs, summing to 35 min.", "r²SCAN single point (16 atoms, 1,300 k-points, spin-polarised): 6 s on one H100 GPU.", "r²SCAN single point, 2 runs (16 atoms, spin-polarised): 87 s (1,377 k-points) and 2.4 min (1,170 k-points) on 16 vCPUs.", "Together these used 25 vCPU-hours and 6 s of an H100.", "These runs were for 7 cuts of its faces together."]}}